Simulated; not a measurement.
{"material": "amorphous Sm₀.₇B₀.₃O₁.₅ on Si", "family": "amorphous insulators on silicon, germanium and other cubic channels", "design": {"channel": "Si", "host": "Sm", "guest": "B", "share": 0.3, "nitrogen": 0}, "what": "one periodic stack of amorphous Sm₀.₇B₀.₃O₁.₅ and Si(001), with two interfaces", "formula": "Sm32B14O85Si88", "method": "A stack is periodic, with two abrupt interfaces on Si(001), and has no native oxide, interlayer, hydrogen or fixed charge. The insulator has just enough extra anions to take the electrons of the faces' cut bonds. The insulator was melted and quenched between the faces by the learned potential PET-MAD, with every mass set to 25 u, under restraints that keep the channel whole, its back bonds free of anions, the anions apart and the film unpolarised. Then r²SCAN relaxed it for up to about eight steps at one k-point, with the channel's inner planes held, and lined up the two sides by the potentials at their atoms. The insulator's edges are medians over 6 cells of the glass alone, which PET-MAD quenched and r²SCAN relaxed. They are from PBE0 with 1/ε∞ of exact exchange, in one snapshot of PET-MAD's zero-point and 300 K vibrations. The channel's edges are HSE06's at r²SCAN's lattice, with the valence edge raised as spin–orbit coupling raises r²SCAN's. The code is our DFT code, but for the channel's lattice and spin–orbit shift and the glass's ε∞, which are VASP's.", "check_against_measurements": {"summary": "This method failed its check, against internal photoemission from one group on 12 channels and photoemission from seven groups on silicon. Between channels, a change in the insulator's conduction edge over the channel's valence edge was 0.68 eV off (root mean square), where 0.5 was allowed and predicting no change gives 0.70. A change of insulator was 0.69 eV off for electrons, against 0.64, and 0.87 for holes, against 0.92. Without silica, both were about twice as far off as predicting no change. Against internal photoemission, the conduction edges of insulators other than silica lay 0.5 eV too low on silicon, on average, and 0.5 eV too high on germanium. Barriers for holes were 0.7 eV too high on average, and Al₂O₃'s and HfO₂'s on silicon 0.9 to 2.3 eV too high. Nine of the alloy channels weren't compared, SiGe among them. The channel's gap, which the barrier for electrons subtracts, is unchecked, as are the density, the permittivity and the bonds.", "properties": {}}, "known_limit": "Where our DFT code holds a lanthanide's 4f shell in the core, it uses pslibrary's PAW files with an added f projector. That projector was set by agreement with VASP, so a repeat in VASP isn't wholly independent.", "caveats": ["The potential feels no long-range field, and it sets where the ions near the interface end up, and so the interface's dipole. Melting eight pairs again in r²SCAN moved their mean barriers by up to 0.7 eV, and the standard errors leave that out.", "A stack has a gap if r²SCAN gives it over 0.3 eV at its one k-point. The others are averaged in, and the mean is unsound if they are the majority.", "The learned potential treated Sm as Y. DFT has Sm with its 4f shell in the core, so the edges leave out any 4f levels.", "By our own rule, a cell is partly crystallised if its cations' strongest Bragg peak is over half a perfect crystal's. Glassy ones have 0.15 to 0.4 of it, and some lie between.", "The hybrid's gaps of these glasses can miss those of real films by about 2 eV either way. Silica's is 9.9 eV against a measured 8.9 (Afanas'ev and Stesmans, 2000)."], "this_stack": {"electron_barrier_ev": 1.924, "hole_barrier_ev": 3.077, "r2scan_gap_at_one_k_point_ev": 1.177}, "mean_of_all_stacks": {"electron_barrier_ev": 2.114, "hole_barrier_ev": 2.889, "percent_with_a_gap": 100.0}, "partly_crystallised": false, "strongest_bragg_peak_of_the_cations": 0.202, "mean_atom_of_the_channel_faces": {"bonds_to_insulator_anions": 2.0, "bonds_to_insulator_cations": 0.0, "bonds_along_the_face": 0.0, "share_with_under_four_bonds": 0.0}, "largest_force_left_ev_angstrom": 0.259, "quench_ps": 14.4, "structure_from_learned_potential": {"lattice_angstrom": [[10.88, 0.0, 0.0], [0.0, 10.88, 0.0], [0.0, 0.0, 30.24]], "sites_fractional": [["Si", 0.9894, 0.967, 0.453], ["Si", 0.2677, 0.2609, 0.4478], ["Si", 0.0241, 0.5251, 0.4624], ["Si", 0.2331, 0.7393, 0.4486], ["Si", 0.5153, 0.0147, 0.4383], ["Si", 0.7292, 0.2199, 0.451], ["Si", 0.476, 0.475, 0.4522], ["Si", 0.7568, 0.7816, 0.455], ["Si", 0.1187, 0.3781, 0.4103], ["Si", 0.3745, 0.1311, 0.3995], ["Si", 0.1213, 0.8703, 0.4023], ["Si", 0.3774, 0.6242, 0.4069], ["Si", 0.622, 0.3685, 0.4075], ["Si", 0.8834, 0.1208, 0.4091], ["Si", 0.631, 0.8723, 0.4002], ["Si", 0.8692, 0.6237, 0.4145], ["Si", 0.9995, 0.2516, 0.3626], ["Si", 0.2474, 0.9986, 0.3591], ["Si", 0.9929, 0.7411, 0.3613], ["Si", 0.2472, 0.4992, 0.362], ["Si", 0.5026, 0.2541, 0.3576], ["Si", 0.7566, 0.0045, 0.3595], ["Si", 0.4991, 0.7472, 0.3596], ["Si", 0.7501, 0.4999, 0.3641], ["Si", 0.125, 0.125, 0.3148], ["Si", 0.375, 0.375, 0.3148], ["Si", 0.125, 0.625, 0.3148], ["Si", 0.375, 0.875, 0.3148], ["Si", 0.625, 0.125, 0.3148], ["Si", 0.875, 0.375, 0.3148], ["Si", 0.625, 0.625, 0.3148], ["Si", 0.875, 0.875, 0.3148], ["Si", 0.0, 0.0, 0.2698], ["Si", 0.25, 0.25, 0.2698], ["Si", 0.0, 0.5, 0.2698], ["Si", 0.25, 0.75, 0.2698], ["Si", 0.5, 0.0, 0.2698], ["Si", 0.75, 0.25, 0.2698], ["Si", 0.5, 0.5, 0.2698], ["Si", 0.75, 0.75, 0.2698], ["Si", 0.125, 0.375, 0.2249], ["Si", 0.375, 0.125, 0.2249], ["Si", 0.125, 0.875, 0.2249], ["Si", 0.375, 0.625, 0.2249], ["Si", 0.625, 0.375, 0.2249], ["Si", 0.875, 0.125, 0.2249], ["Si", 0.625, 0.875, 0.2249], ["Si", 0.875, 0.625, 0.2249], ["Si", 0.0, 0.25, 0.1799], ["Si", 0.25, 0.0, 0.1799], ["Si", 0.0, 0.75, 0.1799], ["Si", 0.25, 0.5, 0.1799], ["Si", 0.5, 0.25, 0.1799], ["Si", 0.75, 0.0, 0.1799], ["Si", 0.5, 0.75, 0.1799], ["Si", 0.75, 0.5, 0.1799], ["Si", 0.125, 0.125, 0.1349], ["Si", 0.375, 0.375, 0.1349], ["Si", 0.125, 0.625, 0.1349], ["Si", 0.375, 0.875, 0.1349], ["Si", 0.625, 0.125, 0.1349], ["Si", 0.875, 0.375, 0.1349], ["Si", 0.625, 0.625, 0.1349], ["Si", 0.875, 0.875, 0.1349], ["Si", 0.9988, 0.0034, 0.0884], ["Si", 0.2506, 0.2498, 0.0877], ["Si", 0.0058, 0.4934, 0.0901], ["Si", 0.2491, 0.7509, 0.0923], ["Si", 0.5023, 0.9998, 0.0891], ["Si", 0.7482, 0.2528, 0.0884], ["Si", 0.5037, 0.4963, 0.0879], ["Si", 0.7504, 0.7498, 0.0899], ["Si", 0.1188, 0.3632, 0.0404], ["Si", 0.3866, 0.1337, 0.043], ["Si", 0.134, 0.8801, 0.0466], ["Si", 0.3663, 0.6209, 0.048], ["Si", 0.6339, 0.3812, 0.0387], ["Si", 0.8693, 0.1253, 0.0424], ["Si", 0.6254, 0.8704, 0.0436], ["Si", 0.8841, 0.6268, 0.0487], ["Si", 0.9645, 0.263, 0.9913], ["Si", 0.2798, 0.9864, 0.0027], ["Si", 0.0271, 0.7346, 0.0047], ["Si", 0.2249, 0.5171, 0.0013], ["Si", 0.5337, 0.2295, 0.9938], ["Si", 0.7325, 0.0106, 0.9972], ["Si", 0.4706, 0.7622, 0.0045], ["Si", 0.7859, 0.4993, 0.9976], ["O", 0.049, 0.6418, 0.8728], ["O", 0.3024, 0.0882, 0.793], ["O", 0.9885, 0.7921, 0.9576], ["Sm", 0.6585, 0.2364, 0.7378], ["Sm", 0.4967, 0.0812, 0.8286], ["B", 0.3494, 0.1699, 0.7622], ["Sm", 0.5284, 0.4236, 0.8179], ["O", 0.5233, 0.5201, 0.5007], ["O", 0.4694, 0.2046, 0.7694], ["O", 0.6959, 0.8746, 0.6364], ["Sm", 0.0833, 0.468, 0.8999], ["B", 0.251, 0.0415, 0.9107], ["O", 0.6108, 0.1187, 0.6818], ["B", 0.8123, 0.5075, 0.8477], ["O", 0.4775, 0.3977, 0.5883], ["O", 0.9591, 0.8466, 0.7312], ["O", 0.9673, 0.9704, 0.597], ["Sm", 0.2651, 0.9976, 0.5235], ["B", 0.5296, 0.0231, 0.689], ["O", 0.4905, 0.2336, 0.5234], ["O", 0.4777, 0.6145, 0.8324], ["O", 0.2913, 0.8384, 0.7295], ["O", 0.2866, 0.2004, 0.7249], ["O", 0.368, 0.0446, 0.8954], ["O", 0.315, 0.7558, 0.888], ["Sm", 0.7469, 0.8405, 0.713], ["O", 0.3053, 0.1817, 0.5935], ["O", 0.5494, 0.4392, 0.8976], ["O", 0.136, 0.8312, 0.8167], ["O", 0.4904, 0.2729, 0.9449], ["O", 0.8724, 0.8758, 0.4657], ["O", 0.1307, 0.5621, 0.7119], ["Sm", 0.7621, 0.6868, 0.6001], ["O", 0.2799, 0.7904, 0.4975], ["B", 0.816, 0.3552, 0.6575], ["B", 0.8837, 0.9128, 0.5657], ["O", 0.9834, 0.2031, 0.9434], ["O", 0.1267, 0.3495, 0.8386], ["Sm", 0.6322, 0.7427, 0.8209], ["Sm", 0.5912, 0.0658, 0.5341], ["O", 0.2673, 0.4872, 0.8661], ["O", 0.0355, 0.6148, 0.6076], ["Sm", 0.1235, 0.6865, 0.5467], ["Sm", 0.7623, 0.5131, 0.729], ["O", 0.121, 0.6232, 0.9885], ["B", 0.5221, 0.3184, 0.9035], ["O", 0.3213, 0.3883, 0.7997], ["O", 0.1437, 0.165, 0.6484], ["O", 0.6745, 0.0809, 0.7843], ["Sm", 0.8934, 0.0604, 0.8949], ["Sm", 0.3295, 0.341, 0.5412], ["B", 0.0801, 0.9137, 0.6081], ["O", 0.0622, 0.0452, 0.7352], ["O", 0.2397, 0.1957, 0.4951], ["O", 0.1269, 0.6408, 0.4673], ["O", 0.3836, 0.8823, 0.9861], ["Sm", 0.4074, 0.575, 0.9076], ["O", 0.9563, 0.1386, 0.8307], ["O", 0.4574, 0.9172, 0.5645], ["O", 0.8995, 0.7908, 0.5592], ["Sm", 0.9974, 0.2358, 0.6977], ["Sm", 0.2341, 0.0106, 0.6926], ["O", 0.6346, 0.1783, 0.5932], ["O", 0.3572, 0.6354, 0.7429], ["Sm", 0.469, 0.8688, 0.9086], ["O", 0.6285, 0.1149, 0.9833], ["O", 0.8979, 0.438, 0.8697], ["O", 0.7603, 0.5885, 0.9571], ["Sm", 0.4811, 0.7349, 0.5235], ["O", 0.5482, 0.6814, 0.5917], ["Sm", 0.0222, 0.6967, 0.6739], ["O", 0.4498, 0.9658, 0.4833], ["Sm", 0.6385, 0.3715, 0.5462], ["Sm", 0.808, 0.7521, 0.9194], ["B", 0.2395, 0.4052, 0.8334], ["O", 0.7881, 0.9548, 0.952], ["O", 0.3737, 0.7187, 0.6686], ["O", 0.0109, 0.5012, 0.5157], ["O", 0.0794, 0.9896, 0.4941], ["O", 0.8763, 0.026, 0.6955], ["O", 0.1622, 0.8815, 0.5759], ["Sm", 0.9402, 0.3257, 0.8079], ["Sm", 0.3271, 0.7501, 0.8076], ["O", 0.7109, 0.6875, 0.756], ["Sm", 0.2986, 0.4312, 0.7288], ["O", 0.2222, 0.0326, 0.9559], ["O", 0.5543, 0.9166, 0.7088], ["O", 0.8671, 0.2528, 0.6358], ["O", 0.8234, 0.6801, 0.6715], ["B", 0.0541, 0.4984, 0.7399], ["O", 0.1432, 0.323, 0.5913], ["O", 0.6673, 0.7573, 0.497], ["O", 0.517, 0.251, 0.8655], ["O", 0.4733, 0.8779, 0.8265], ["O", 0.2909, 0.5826, 0.5612], ["O", 0.2667, 0.4784, 0.952], ["O", 0.8497, 0.29, 0.7439], ["O", 0.496, 0.702, 0.9568], ["O", 0.6991, 0.3668, 0.6719], ["Sm", 0.1181, 0.8094, 0.8982], ["O", 0.3551, 0.3829, 0.4636], ["O", 0.4218, 0.0343, 0.6635], ["O", 0.6313, 0.1009, 0.4586], ["O", 0.8838, 0.3901, 0.9827], ["O", 0.5879, 0.4209, 0.75], ["O", 0.9595, 0.5541, 0.7626], ["O", 0.085, 0.3753, 0.7453], ["B", 0.7336, 0.0042, 0.8137], ["O", 0.9345, 0.8712, 0.8729], ["Sm", 0.3985, 0.5559, 0.6206], ["Sm", 0.9694, 0.4346, 0.5883], ["B", 0.3413, 0.7309, 0.7133], ["Sm", 0.4771, 0.2424, 0.6359], ["O", 0.3791, 0.4022, 0.667], ["B", 0.9661, 0.9698, 0.7204], ["Sm", 0.7774, 0.0674, 0.6263], ["O", 0.9109, 0.4352, 0.6694], ["O", 0.7847, 0.9856, 0.5569], ["O", 0.7477, 0.4465, 0.8151], ["O", 0.7813, 0.8936, 0.7978], ["O", 0.7161, 0.0329, 0.8576], ["O", 0.6373, 0.7922, 0.8901], ["O", 0.1496, 0.023, 0.8844], ["B", 0.1937, 0.2223, 0.6118], ["Sm", 0.9482, 0.7466, 0.8116], ["O", 0.1035, 0.8858, 0.6517], ["Sm", 0.117, 0.0328, 0.8119], ["Sm", 0.4983, 0.8509, 0.6306], ["O", 0.8016, 0.6347, 0.8514], ["O", 0.7576, 0.2669, 0.5003], ["O", 0.7787, 0.4923, 0.5796]]}, "structure_after_r2scan": {"lattice_angstrom": [[10.88, 0.0, 0.0], [0.0, 10.88, 0.0], [0.0, 0.0, 30.24]], "sites_fractional": [["Si", 0.9915, 0.9682, 0.4534], ["Si", 0.2654, 0.2644, 0.4429], ["Si", 0.0289, 0.5252, 0.4577], ["Si", 0.2347, 0.7423, 0.4456], ["Si", 0.5143, 0.0087, 0.436], ["Si", 0.7246, 0.2213, 0.448], ["Si", 0.4788, 0.4744, 0.449], ["Si", 0.7592, 0.7808, 0.4553], ["Si", 0.1204, 0.3818, 0.4061], ["Si", 0.3722, 0.1264, 0.3987], ["Si", 0.12, 0.8733, 0.4014], ["Si", 0.3793, 0.6256, 0.4056], ["Si", 0.6228, 0.3701, 0.4047], ["Si", 0.8845, 0.1224, 0.4097], ["Si", 0.6343, 0.8696, 0.3994], ["Si", 0.8694, 0.6236, 0.4142], ["Si", 0.9989, 0.2508, 0.3615], ["Si", 0.2458, 0.9976, 0.3579], ["Si", 0.9928, 0.7417, 0.3609], ["Si", 0.2499, 0.5017, 0.3601], ["Si", 0.5009, 0.2516, 0.3572], ["Si", 0.7582, 0.0051, 0.3595], ["Si", 0.5008, 0.748, 0.3587], ["Si", 0.7515, 0.5015, 0.3628], ["Si", 0.125, 0.125, 0.3148], ["Si", 0.375, 0.375, 0.3148], ["Si", 0.125, 0.625, 0.3148], ["Si", 0.375, 0.875, 0.3148], ["Si", 0.625, 0.125, 0.3148], ["Si", 0.875, 0.375, 0.3148], ["Si", 0.625, 0.625, 0.3148], ["Si", 0.875, 0.875, 0.3148], ["Si", 0.0, 0.0, 0.2698], ["Si", 0.25, 0.25, 0.2698], ["Si", 0.0, 0.5, 0.2698], ["Si", 0.25, 0.75, 0.2698], ["Si", 0.5, 0.0, 0.2698], ["Si", 0.75, 0.25, 0.2698], ["Si", 0.5, 0.5, 0.2698], ["Si", 0.75, 0.75, 0.2698], ["Si", 0.125, 0.375, 0.2249], ["Si", 0.375, 0.125, 0.2249], ["Si", 0.125, 0.875, 0.2249], ["Si", 0.375, 0.625, 0.2249], ["Si", 0.625, 0.375, 0.2249], ["Si", 0.875, 0.125, 0.2249], ["Si", 0.625, 0.875, 0.2249], ["Si", 0.875, 0.625, 0.2249], ["Si", 0.0, 0.25, 0.1799], ["Si", 0.25, 0.0, 0.1799], ["Si", 0.0, 0.75, 0.1799], ["Si", 0.25, 0.5, 0.1799], ["Si", 0.5, 0.25, 0.1799], ["Si", 0.75, 0.0, 0.1799], ["Si", 0.5, 0.75, 0.1799], ["Si", 0.75, 0.5, 0.1799], ["Si", 0.125, 0.125, 0.1349], ["Si", 0.375, 0.375, 0.1349], ["Si", 0.125, 0.625, 0.1349], ["Si", 0.375, 0.875, 0.1349], ["Si", 0.625, 0.125, 0.1349], ["Si", 0.875, 0.375, 0.1349], ["Si", 0.625, 0.625, 0.1349], ["Si", 0.875, 0.875, 0.1349], ["Si", 0.9988, 0.0024, 0.0885], ["Si", 0.2469, 0.2536, 0.0888], ["Si", 0.0054, 0.4939, 0.0902], ["Si", 0.2482, 0.7528, 0.0911], ["Si", 0.4989, 0.0026, 0.0917], ["Si", 0.747, 0.2529, 0.0891], ["Si", 0.501, 0.498, 0.0886], ["Si", 0.7522, 0.7489, 0.0915], ["Si", 0.1219, 0.3693, 0.0397], ["Si", 0.3787, 0.1325, 0.0462], ["Si", 0.1275, 0.8777, 0.044], ["Si", 0.3706, 0.6257, 0.0467], ["Si", 0.6266, 0.3791, 0.0406], ["Si", 0.8713, 0.1275, 0.0438], ["Si", 0.6275, 0.8769, 0.0493], ["Si", 0.8774, 0.6214, 0.0492], ["Si", 0.9649, 0.2681, 0.9944], ["Si", 0.2795, 0.9875, 0.0032], ["Si", 0.0197, 0.7243, 0.0054], ["Si", 0.231, 0.5232, 0.0], ["Si", 0.5231, 0.2257, 0.9986], ["Si", 0.727, 0.0148, 0.002], ["Si", 0.4813, 0.7743, 0.0083], ["Si", 0.7749, 0.4934, 0.9992], ["O", 0.0938, 0.6531, 0.8616], ["O", 0.2956, 0.0765, 0.7691], ["O", 0.9663, 0.7777, 0.9597], ["Sm", 0.6757, 0.2415, 0.7298], ["Sm", 0.467, 0.0999, 0.8177], ["B", 0.3356, 0.1785, 0.7451], ["Sm", 0.5609, 0.4168, 0.8278], ["O", 0.5296, 0.5181, 0.4971], ["O", 0.4589, 0.2036, 0.7463], ["O", 0.6916, 0.887, 0.6365], ["Sm", 0.1111, 0.4779, 0.8992], ["B", 0.2248, 0.056, 0.9089], ["O", 0.5987, 0.1187, 0.6742], ["B", 0.8283, 0.5295, 0.8491], ["O", 0.4661, 0.3967, 0.5812], ["O", 0.9587, 0.8989, 0.7369], ["O", 0.9828, 0.9901, 0.5925], ["Sm", 0.2795, 0.0206, 0.5249], ["B", 0.5148, 0.033, 0.6908], ["O", 0.4469, 0.1912, 0.5324], ["O", 0.4887, 0.6039, 0.8374], ["O", 0.2291, 0.797, 0.7237], ["O", 0.2547, 0.2432, 0.7206], ["O", 0.3112, 0.0687, 0.8765], ["O", 0.3172, 0.7677, 0.8968], ["Sm", 0.7524, 0.8623, 0.712], ["O", 0.2695, 0.163, 0.5868], ["O", 0.5517, 0.4218, 0.9071], ["O", 0.131, 0.8697, 0.8221], ["O", 0.4688, 0.2554, 0.9495], ["O", 0.8723, 0.8782, 0.4651], ["O", 0.1599, 0.5212, 0.7052], ["Sm", 0.7645, 0.7063, 0.5985], ["O", 0.2792, 0.796, 0.4939], ["B", 0.8353, 0.3746, 0.6559], ["B", 0.9006, 0.9249, 0.5644], ["O", 0.9866, 0.2101, 0.9465], ["O", 0.1586, 0.3138, 0.8476], ["Sm", 0.6096, 0.7611, 0.815], ["Sm", 0.6023, 0.0599, 0.5312], ["O", 0.2828, 0.4908, 0.8569], ["O", 0.0604, 0.6183, 0.6066], ["Sm", 0.1236, 0.7073, 0.5422], ["Sm", 0.7839, 0.5273, 0.7287], ["O", 0.1198, 0.6218, 0.985], ["B", 0.5147, 0.3023, 0.9098], ["O", 0.3557, 0.3342, 0.8085], ["O", 0.1317, 0.1492, 0.6486], ["O", 0.6687, 0.1258, 0.7918], ["Sm", 0.8815, 0.0663, 0.8998], ["Sm", 0.3066, 0.3477, 0.5379], ["B", 0.0874, 0.9237, 0.6069], ["O", 0.0419, 0.1016, 0.7392], ["O", 0.2171, 0.2075, 0.4892], ["O", 0.1263, 0.6443, 0.4631], ["O", 0.3868, 0.8854, 0.9902], ["Sm", 0.4439, 0.5958, 0.9127], ["O", 0.9439, 0.1404, 0.8333], ["O", 0.4627, 0.9214, 0.5658], ["O", 0.9211, 0.8022, 0.5588], ["Sm", 0.0535, 0.2984, 0.698], ["Sm", 0.2017, 0.9977, 0.7002], ["O", 0.6485, 0.1968, 0.5884], ["O", 0.3644, 0.6437, 0.7519], ["Sm", 0.4618, 0.9105, 0.9082], ["O", 0.6221, 0.1164, 0.9871], ["O", 0.9173, 0.4648, 0.8713], ["O", 0.7385, 0.5716, 0.9569], ["Sm", 0.4757, 0.7326, 0.522], ["O", 0.5432, 0.6796, 0.5937], ["Sm", 0.042, 0.6897, 0.6767], ["O", 0.4609, 0.9512, 0.4816], ["Sm", 0.6468, 0.3875, 0.5468], ["Sm", 0.7732, 0.7535, 0.9246], ["B", 0.2659, 0.3777, 0.8365], ["O", 0.7702, 0.9551, 0.9557], ["O", 0.3757, 0.7038, 0.6749], ["O", 0.0193, 0.4925, 0.5105], ["O", 0.0768, 0.9855, 0.496], ["O", 0.8459, 0.0632, 0.7034], ["O", 0.1781, 0.8913, 0.5782], ["Sm", 0.9471, 0.3308, 0.8111], ["Sm", 0.2877, 0.7243, 0.8212], ["O", 0.7467, 0.7067, 0.761], ["Sm", 0.3748, 0.4292, 0.7342], ["O", 0.2602, 0.0388, 0.9524], ["O", 0.5476, 0.9324, 0.714], ["O", 0.8869, 0.2778, 0.6324], ["O", 0.8313, 0.6961, 0.6714], ["B", 0.0887, 0.5177, 0.7436], ["O", 0.1544, 0.3349, 0.6053], ["O", 0.6769, 0.7569, 0.4994], ["O", 0.5194, 0.2352, 0.872], ["O", 0.4432, 0.8906, 0.8262], ["O", 0.2965, 0.5885, 0.5538], ["O", 0.2827, 0.4918, 0.9507], ["O", 0.8696, 0.3255, 0.7422], ["O", 0.5341, 0.7331, 0.9609], ["O", 0.7187, 0.3823, 0.6707], ["Sm", 0.1038, 0.8168, 0.9037], ["O", 0.3631, 0.3767, 0.4609], ["O", 0.3991, 0.0352, 0.6696], ["O", 0.6236, 0.1054, 0.4544], ["O", 0.8759, 0.3877, 0.9859], ["O", 0.5891, 0.4272, 0.7521], ["O", 0.9994, 0.6065, 0.7514], ["O", 0.1011, 0.4133, 0.7679], ["B", 0.7169, 0.0303, 0.818], ["O", 0.9148, 0.8691, 0.8775], ["Sm", 0.385, 0.5511, 0.6197], ["Sm", 0.9803, 0.4431, 0.5848], ["B", 0.3235, 0.7155, 0.717], ["Sm", 0.4621, 0.2228, 0.6238], ["O", 0.4145, 0.3895, 0.6657], ["B", 0.9463, 0.0231, 0.7278], ["Sm", 0.7881, 0.0874, 0.6257], ["O", 0.9256, 0.4615, 0.6673], ["O", 0.7943, 0.9865, 0.5568], ["O", 0.7694, 0.4621, 0.8158], ["O", 0.7589, 0.9254, 0.797], ["O", 0.6944, 0.0363, 0.8622], ["O", 0.6036, 0.7884, 0.8863], ["O", 0.1059, 0.0345, 0.8973], ["B", 0.18, 0.2118, 0.6139], ["Sm", 0.9355, 0.7824, 0.8083], ["O", 0.0887, 0.8857, 0.6499], ["Sm", 0.1344, 0.0738, 0.8212], ["Sm", 0.4896, 0.8518, 0.6336], ["O", 0.802, 0.6512, 0.8541], ["O", 0.7435, 0.2613, 0.4989], ["O", 0.7857, 0.5088, 0.5781]]}, "definitions": "The barrier for holes is the channel's valence edge less the insulator's, and that for electrons is the insulator's conduction edge less the channel's. By our own rule, the glass's valence edge passes over one filled level for every 20 anions, which in oxides usually puts it 0.2 to 0.7 eV under the highest, and with nitrogen can put it further. Its conduction edge passes over up to as many empty levels that are spread over fewer than ten atoms.", "run_times": ["r²SCAN and HSE06 on the channel's crystal in our DFT code (8 atoms): 26 s on 16 vCPUs (Intel Xeon).", "melt, quench and vibrations of the glass with PET-MAD, 6 runs (100 atoms): 1,105 to 3,260 s each on 4 vCPUs (AMD EPYC, Intel Xeon).", "r²SCAN relaxation of the glass in our DFT code, 6 runs (100 atoms): 294 to 645 s each on 16 vCPUs (AMD EPYC, Intel Xeon).", "levels of the glass in our DFT code, once with HSE06 and twice with dielectric-dependent PBE0, 6 runs (100 atoms): 169 to 279 s each on 16 vCPUs (AMD EPYC, Intel Xeon).", "melt and quench of the insulator on the channel with PET-MAD, 10 runs (219 atoms): 625 to 1,197 s each on 16 vCPUs (AMD EPYC, Intel Xeon).", "r²SCAN relaxation of the stack in our DFT code, 10 runs (219 atoms): 126 to 310 s each on 16 vCPUs (AMD EPYC, Intel Xeon)."]}